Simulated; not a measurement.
{"formula": "Cs2TlNi2F7", "space_group": "I4/mmm", "property": "magnetic ground state among collinear orders", "method": {"name": "r²SCAN+U (U = 2.4 eV on Ni)", "program": "dft", "known_error": "On oxides and halides with a U in our tests, it told rightly whether a magnet has a net moment or is an antiferromagnet in 158 of 184, missed measured ordered moments by 0.3 μB on average, and gave an order to 10 of 11 that really have none. Its competing phases and elements may have used any of our builds. Put on one zero, their energies agreed within 0.13 meV per atom in nine of ten, but about one magnetic run in fifty ended in another state."}, "notes": ["The moments are spins alone, and a site's is that within a sphere whose radius is about 0.4 of its atom's shortest bond.", "A label such as F2 counts that element's sites, in the structure's order.", "The values with spin–orbit coupling rest on a further run, with no atom moved and the spins started along c. All the others leave it out.", "In our tests on five chlorides and bromides, the gap in r²SCAN with a U was up to 1.5 eV too narrow. We have tested no fluoride, whose gap may be several eV too narrow."], "caution": "Some of these results are doubtful; see the notes after them.", "structure": {"cell": {"a": 4.156, "c": 22.889}, "sites": [["Cs", "4e", 0, 0, 0.1847], ["Tl", "2a", 0, 0, 0], ["Ni", "4e", 0, 0, 0.4116], ["F", "2b", 0, 0, 0.5], ["F", "4e", 0, 0, 0.3248], ["F", "8g", 0, 0.5, 0.0891]], "relaxed_in": "r²SCAN+U (U = 2.4 eV on Ni)", "starting_structure": "a calculated one from the Alexandria database"}, "values": {"magnetic_order": "antiferromagnetic", "kind_of_order_is_decided_in_this_method": true, "net_moment_μB_per_formula_unit": 0.0, "site_moments_μB": {"Ni": [1.74, -1.74], "F2": [0.03, -0.03]}, "with_spin_orbit": {"sizes_of_spin_moments_μB": {"Ni": 1.74}}, "without_it_on_the_same_k_points": {"sizes_of_spin_moments_μB": {"Ni": 1.74}}, "list_of_orders": [{"order": "the ground state's order (spins opposed in all of the Ni–Ni pairs at 4.05 Å, all at 4.16 Å and half at 7.96 Å)", "energy_meV_per_magnetic_atom": -47}, {"order": "spins opposed in none of the Ni–Ni pairs at 4.05 Å, all at 4.16 Å and half at 7.96 Å", "energy_meV_per_magnetic_atom": -39}, {"order": "spins opposed in all of the Ni–Ni pairs at 4.05 Å, half at 4.16 Å and half at 7.96 Å", "energy_meV_per_magnetic_atom": -29}, {"order": "spins opposed in none of the Ni–Ni pairs at 4.05 Å, half at 4.16 Å and half at 7.96 Å", "energy_meV_per_magnetic_atom": -19.8}, {"order": "parallel spins", "energy_meV_per_magnetic_atom": 0}]}, "ground_state": {"method": "r²SCAN+U", "program": "dft", "energy_above_hull_meV_per_atom": 18}, "notes_on_the_results": {"notes": ["By their coarse meshes of k-points, the list's energies can be several meV off.", "Spins are opposed in all of the Ni–Ni pairs at 4.05 Å and in all at 4.16 Å. The pairs that F bridges at over 140° are Ni–F–Ni at 4.05 Å (180°) and 4.16 Å (179°), all opposed.", "This is the lowest state found from nine collinear starts. The list's distances and energies, per Ni, are from rougher runs with fewer k-points, on the structure relaxed from parallel spins. With the full k-points, and relaxed only where that promised a gain, this state lies 47 meV per Ni below parallel spins. Relaxing this order promised next to no gain, so its structure is the one to which the parallel start relaxed. The list leaves out further states, from −9.5 up."]}}